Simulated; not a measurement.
{"property": "how strain changes a hop's barrier", "host": "monoclinic HfO2", "formula": "HfO2", "defect": "an interstitial Cr", "symbol": "Cr_i", "method": "Plane-wave PAW DFT, in a supercell of 144 sites with one k-point away from Γ, Gaussian smearing of 0.01 eV and no symmetry, at 0 K and without vibrations, dispersion or spin–orbit coupling. The starts are the lowest form and the highest saddle of the lowest path for long-range travel that a search with elastic bands had found in r²SCAN, without strain and with an older build. r²SCAN relaxed the atoms to 0.005 eV/Å without strain, and to 0.01 at each strain of the series. The saddle, to twice those forces, came from a minimum-mode search that tested its curvature and order once but not its ends, and was mostly followed by relaxations across that mode and our own Newton steps along it. HSE06 and PBEsol each moved the atoms again, without strain. Each method has its own lattice and elastic constants, and its cutoff's middle is 570 eV in r²SCAN, 510 eV in HSE06 and 510 eV in PBEsol. Each relaxed cell was searched for lower electronic states, with an open shell's net spin held. A strained one starts from the unstrained structure and magnetic order, so another form may come lower under strain. Dipoles come from the stress less the perfect supercell's, averaged over the defect's own symmetry. Charged formation energies have Kumagai and Oba's correction, with r²SCAN's static permittivity and its slope in the strain. Their dipoles take the band edge's own slope, in place of the program's estimated offset. A barrier is a plain difference of energies.", "known_error": "This kind missed its check against measurements. The main methods missed five measured migration volumes, all small, by 93% of their mean size on average. Only one was in a host with a gap, germanium, where r²SCAN has the right sign but over twice the size. No saddle's anisotropy was checked. A migration volume can depend on the supercell's size, mostly in oxides and Ge. In r²SCAN a larger supercell changed 13 of 77 migration volumes by over 10% and 0.5 Å³, with a median of 19% among those. Ten of them were among the 32 in oxides, and two among the five in Ge.", "definitions": "Strain and stress are positive in tension. The conventional cell's a lies along x and its b in the plane of x and y, and tensors are listed as xx, yy, zz, yz, xz and xy. The elastic dipole is minus the formation energy's slope in the strain, with the atoms' chemical potentials fixed. The relaxation volume is that energy's slope in the pressure, where 1 Å³ is 6.24 meV/GPa. It's the crystal's change of volume at a fixed number of sites. An atom's listed neighbours are only its nearest, and may leave out bonds that are over about a tenth longer. A charged defect's values depend on where its electrons go, and have the Fermi level tied to the valence band's top unless they name the conduction band. Where a strain splits either edge, dipoles and slopes take its mean. The barrier is the saddle's energy over the lowest form's, which needn't lie beside it, and leaves out the defect's formation. The migration dipole is the saddle's less the mean over the lowest form's orientations, and a positive migration volume means that pressure raises the barrier. Under biaxial strain the crystal is a film on the named plane with a free face, and under uniaxial stress a bar along the named direction with free sides, both by linear elasticity.", "notes": ["Another saddle on the path lay within 0.15 eV of this one, and could become the highest under strain.", "This charge needn't be the stable one at a given Fermi level.", "The series changes the barrier by more than the margin at which the search met another form. No such rival was strained, so at the larger strains this needn't be the barrier to travel.", "Without strain, one such path runs only along one line, or any equivalent one, and the search found none as low that spreads further.", "All the methods share a supercell and k-point that needn't have the host's symmetry. Where an unpaired electron has nearly equal orbitals to choose from, that can pick one or turn the dipole."], "host_crystal": {"space_group": "P2_1/c", "a_b_c_Å": {"r²SCAN": [5.113, 5.182, 5.295], "HSE06": [5.127, 5.174, 5.302], "PBEsol": [5.096, 5.177, 5.271]}, "β_in_r²SCAN_degrees": 99.5, "volume_per_atom_Å3": {"r²SCAN": 11.53, "HSE06": 11.56, "PBEsol": 11.43}, "bulk_modulus_GPa": {"r²SCAN": 195, "HSE06": 209, "PBEsol": 185}, "elastic_constants_in_r²SCAN_GPa": {"C11": 346, "C12": 180, "C13": 97, "C15": 48, "C22": 431, "C23": 173, "C25": -9, "C33": 280, "C35": 8, "C44": 96, "C46": -11, "C55": 100, "C66": 142}, "band_gap_eV": {"r²SCAN": 4.59, "HSE06": 5.72, "PBEsol": 3.97}, "gap_under_pressure_meV_per_GPa": {"r²SCAN": 5.4, "HSE06": 0.4, "PBEsol": 9.3}}, "lowest_form": {"charge": 3, "net_spin_μB": 3, "structure_in_r²SCAN": {"point_group_within_0.04_Å": "-1", "in_words": "One Cr lies between the sites, with 4 O at 1.91 to 1.92 Å, 2 O at 2.19 to 2.21 Å and 2 Hf at 2.61 Å. The host's other largest moves are O by 0.44 Å, O by 0.43 Å, Hf by 0.35 Å and Hf by 0.34 Å. The largest moments, in μB, are 2.55 on Cr.", "nearest_atoms_Å": ["Cr 0.00 0.00 0.00", "O -0.07 -0.80 -1.74", "O 0.08 0.79 1.74", "O 0.55 1.65 -0.82", "O -0.55 -1.65 0.82", "O -1.95 1.01 0.04", "O 1.96 -1.03 -0.04", "Hf 1.93 0.28 -1.74", "Hf -1.93 -0.28 1.74"]}, "Bader_charges_and_volumes_in_r²SCAN": "Cr +1.74 e and 7.5 Å³; the perfect host's Hf +2.73 e and 9.8 Å³; the perfect host's O -1.36 e and 12.4 Å³", "elastic_dipole_eV": {"r²SCAN": [-0.2, 14.8, 11.3, 0.2, -5.2, 11.0], "HSE06": [1.4, 14.7, 13.8, 0.2, -5.9, 11.1], "PBEsol": [0.1, 15.1, 9.4, -0.5, -4.1, 8.4]}, "relaxation_volume_Å3": {"r²SCAN": 6.5, "HSE06": 7.7, "PBEsol": 6.0}, "relaxation_volume_with_the_Fermi_level_at_the_conduction_band_Å3": {"r²SCAN": 9.1, "HSE06": 7.9, "PBEsol": 10.5}}, "saddle": {"charge": 3, "net_spin_μB": 3, "structure_in_r²SCAN": {"point_group_within_0.04_Å": "1", "in_words": "One Cr lies between the sites, with 4 O at 1.79 to 2.00 Å. One Hf lies between the sites, with 3 O at 1.97 to 2.01 Å and 3 O at 2.17 to 2.26 Å. A site of Hf, which in the perfect crystal has 7 neighbours at a mean 2.15 Å, is empty, with 7 O at 2.15 to 2.39 Å from its middle. The host's other largest moves are O by 0.34 Å and O by 0.32 Å. The largest moments, in μB, are 2.52 on Cr.", "nearest_atoms_Å": ["Hf -0.59 0.01 1.62", "Cr 0.39 -0.27 -2.13", "O -0.70 0.99 -1.47", "O -0.97 -1.54 -2.35", "O 1.32 -1.34 -0.88", "O -1.61 -0.84 0.17", "O -1.00 1.90 1.18", "O 1.59 -1.27 -3.37", "O 0.89 -1.31 1.94", "O -1.78 -1.48 2.65", "O -1.30 0.79 3.55", "O 1.22 1.25 2.21", "O 1.85 1.43 -0.63"]}, "Bader_charges_and_volumes_in_r²SCAN": "Cr +1.67 e and 8.1 Å³; Hf +2.66 e and 10.5 Å³", "elastic_dipole_eV": {"r²SCAN": [15.6, 28.7, 20.8, 2.4, 4.5, -0.5], "HSE06": [16.2, 28.2, 23.4, 1.9, 4.0, -0.4], "PBEsol": [14.1, 29.0, 19.3, 2.6, 5.9, 0.0]}, "relaxation_volume_Å3": {"r²SCAN": 14.9, "HSE06": 15.7, "PBEsol": 13.9}, "relaxation_volume_with_the_Fermi_level_at_the_conduction_band_Å3": {"r²SCAN": 17.5, "HSE06": 15.8, "PBEsol": 18.4}}, "hop": {"largest_moves_between_its_ends": "Cr by (0.0, 0.3, 2.3) Å and Hf by (-0.9, -0.3, 1.5) Å", "barrier_eV": {"r²SCAN": 2.59, "HSE06": 2.54, "PBEsol": 2.42}, "migration_dipole_eV": {"r²SCAN": [15.8, 14.0, 9.6, 2.4, 9.7, -0.5], "HSE06": [14.8, 13.6, 9.7, 1.9, 9.9, -0.4], "PBEsol": [14.2, 14.0, 10.0, 2.6, 10.0, 0.0]}, "migration_volume_Å3": {"r²SCAN": 8.4, "HSE06": 8.0, "PBEsol": 8.0}, "slopes_of_the_barrier": {"meV_per_%_of_biaxial_strain": {"(0 0 1)": {"r²SCAN": -176, "HSE06": -161, "PBEsol": -160}}, "meV_per_%_of_strain_under_uniaxial_stress": {"[1 0 0]": {"r²SCAN": -45, "HSE06": -36, "PBEsol": -26}}}, "classical_rates_with_an_assumed_prefactor_of_1e13_per_s": {"at_400_°C": {"log10_of_hops_per_s": {"r²SCAN": -6.4, "HSE06": -6.0, "PBEsol": -5.1}, "factor_at_1_GPa_of_pressure": {"r²SCAN": 0.41, "HSE06": 0.42, "PBEsol": 0.42}, "range_of_the_methods_in_decades": 1.3}, "at_1000_°C": {"log10_of_hops_per_s": {"r²SCAN": 2.7, "HSE06": 3.0, "PBEsol": 3.4}, "factor_at_1_GPa_of_pressure": {"r²SCAN": 0.62, "HSE06": 0.63, "PBEsol": 0.63}, "range_of_the_methods_in_decades": 0.7}}}, "agreement_of_the_methods": "Each of the defect's volumes and slopes has 3 methods. Of the 7 that aren't close to zero, they agree on every sign, and their range is a median 14% of the largest size.", "series_in_r²SCAN": {"hydrostatic_pressure": {"volume_change_%": [-1.5, 0.0, 1.5], "pressure_GPa": [2.81, 0.0, -3.03], "lowest_form": {"mean_distance_from_Cr_to_its_4_nearest_O_Å": [1.912, 1.917, 1.922]}, "saddle": {"mean_distance_from_Cr_to_its_4_nearest_O_Å": [1.882, 1.888, 1.894]}, "barrier_eV": [2.75, 2.59, 2.444]}, "biaxial_strain_on_(0 0 1)": {"strain_%": [-2.0, -1.0, 0.0, 1.0, 2.0], "stress_GPa": [-8.93, -4.41, 0.0, 4.25, 8.31], "volume_change_per_unit_strain": 1.05, "lowest_form": {"mean_distance_from_Cr_to_its_4_nearest_O_Å": [1.914, 1.915, 1.917, 1.919, 1.921]}, "saddle": {"mean_distance_from_Cr_to_its_4_nearest_O_Å": [1.894, 1.889, 1.888, 1.889, 1.892]}, "barrier_eV": [2.94, 2.767, 2.59, 2.412, 2.222]}, "uniaxial_stress_along_[1 0 0]": {"strain_%": [-1.0, 0.0, 1.0], "stress_GPa": [-2.36, 0.0, 2.48], "volume_change_per_unit_strain": 0.52, "lowest_form": {"mean_distance_from_Cr_to_its_4_nearest_O_Å": [1.917, 1.917, 1.917]}, "saddle": {"mean_distance_from_Cr_to_its_4_nearest_O_Å": [1.882, 1.888, 1.895]}, "barrier_eV": [2.639, 2.59, 2.551]}}, "run_times": ["r²SCAN relaxation and search for lower states of the perfect supercell, in the DFT code (144 atoms): 178 s on 16 vCPUs (AMD EPYC).", "r²SCAN relaxation and search for lower states, in the DFT code (145 atoms): 346 s on 16 vCPUs (AMD EPYC).", "r²SCAN relaxations and searches for lower states under strain of the perfect supercell, in the DFT code, 3 runs (144 atoms): 237 to 475 s each on 16 vCPUs (AMD EPYC).", "r²SCAN relaxations and searches for lower states under strain, in the DFT code (145 atoms): 2,121 s on 16 vCPUs (AMD EPYC).", "r²SCAN saddle search and search for lower states, in the DFT code (145 atoms): 1,898 s on 16 vCPUs (AMD EPYC).", "r²SCAN saddle searches and searches for lower states under strain, in the DFT code (145 atoms): 3,672 s on 16 vCPUs (Intel Xeon).", "HSE06 relaxation and search for lower states of the perfect supercell, in the DFT code (144 atoms): 42 s on one H200.", "HSE06 relaxation and search for lower states, in the DFT code (145 atoms): 42 s on one H200.", "HSE06 saddle search and search for lower states, in the DFT code (145 atoms): 39 s on one H200.", "PBEsol relaxation and search for lower states of the perfect supercell, in the DFT code (144 atoms): 105 s on 8 vCPUs (AMD EPYC).", "PBEsol relaxation and search for lower states, in the DFT code (145 atoms): 635 s on 8 vCPUs (Intel Xeon).", "PBEsol saddle search and search for lower states, in the DFT code (145 atoms): 501 s on 8 vCPUs (Intel Xeon)."]}